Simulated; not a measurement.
{"formula": "Hf5Al3N", "space_group": "P6_3/mcm", "property": "core-level shift in X-ray photoemission", "of": {"line": "Al 2p", "reference": "aluminium, in space group 225"}, "method": {"name": "r²SCAN without spin–orbit coupling, with a core electron lifted to the Fermi level on one atom in a supercell of 108 atoms, and the valence electrons relaxed (ΔSCF). Our own script subtracts the reference crystal's result", "program": "VASP 6.6.1", "known_error": "In our tests on 43 lines of metals it missed the measured shifts by 0.3 eV on average, and Pd's and Pt's in intermetallics were about 0.6 too high."}, "notes": ["A positive shift is a higher binding energy than the reference's. The initial-state part is from the level's depth in the ground state, and the screening part is positive where the hole is screened less well than in the reference. Satellites, vibrations and surfaces are left out.", "The level's depth is from the crystal's own cell, and the screening part from two runs of the supercell with the same settings, with the hole and without. There the hole's atom is a species of its own, and the others may have softer PAW files.", "The reference was calculated at its measured structure."], "structure": {"cell": {"a": 8.053, "c": 5.651}, "sites": [["Hf", "4d", "1/3", "2/3", 0], ["Hf", "6g", 0.225, 0, 0.25], ["Al", "6g", 0.5962, 0, 0.25], ["N", "2b", 0, 0, 0]], "relaxed_in": "r²SCAN", "starting_structure": "a calculated one from the Materials Project"}, "values": {"binding_energy_from_the_fermi_level_eV": 71.02, "binding_energy_shift_eV": -1.68, "initial_state_part_eV": -1.81, "screening_part_eV": 0.13, "counted_from": "the Fermi level", "reference_counted_from": "the Fermi level"}, "ground_state": {"method": "r²SCAN", "program": "our DFT code", "energy_above_hull_meV_per_atom": 50, "magnetic_order": "none"}, "run_times": {"this_property": ["VASP, r²SCAN ground state with its core levels, 2 runs: 12 s (1 atom, 23×23×23 k-mesh) and 3.7 min (18 atoms, 324 k-points) on 16 vCPUs (AMD EPYC).", "VASP, r²SCAN ΔSCF core-level binding energy from a ground state and a core-hole run, 2 runs: 77 s (27 atoms, 4×4×4 k-mesh) and 19 min (108 atoms, 3×3×3 k-mesh) on 16 vCPUs (AMD EPYC).", "Together these used 6.4 vCPU-hours.", "Its runs, timed or not, include those on its reference."]}}